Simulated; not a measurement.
{"film": "amorphous In–W oxide (In:W = 14:1)", "defect": "one added H", "series": "Added H atoms in amorphous In–W oxide (In:W = 14:1), from site to site", "method": "Plane-wave PAW DFT in our DFT code, at the one k-point (¼, ¼, ¼) and at the film's own fixed lattice. r²SCAN found the structures, with the middle of a smooth cutoff at 330 eV in the searches and then at 540 eV. HSE06, DD-PBE0 and HISS are single points at those structures, at 510 eV. DD-PBE0 has 1/ε∞ = 0.24 of exact exchange, by the film's calculated ε∞, and HISS is a double range-separated hybrid. An even number of electrons was relaxed without spin, and then tested for a lower magnetic state in r²SCAN, but in the hybrids' single points only at saddles with a narrow gap, and where W has about a fifth or more of r²SCAN's highest filled level. \"HSE06, relaxed\" is no single point, but has each structure converged again in HSE06. At each charge DFT relaxed starting structures about the site, and for a full shell that stayed there a learned potential proposed more. The lowest form at the site was taken, which needn't be the lowest in the cell. Where hops were searched, it then settled, step by step, into any lower minimum that it reaches with its electrons kept, either over less than 0.2 eV or, if that minimum is no hop away, by a way no higher than its lowest hop. Values are for the settled form unless they say otherwise. No search was made for single electrons on one or two W ions, which r²SCAN may not hold. H was searched throughout one sphere, of radius 3.5 Å about an O, so its forms lie at different places. At +1 it's a hydroxyl. At −1 it was searched as H⁻ on metal, and separately as a hydroxyl beside two electrons that metals trap within 4.2 Å of the H, and a level takes the lower of those in each method unless it says otherwise. That second search mostly began by drawing two metals together as the O between them made way, or by making room for a lone pair on any Sn, Sb or Ge. It had no learned potential, hops or settling, so how fast its form arises is unknown, and charge 0 wasn't started from it. A formation energy has the Fermi level at the conduction edge, counts O from ½O₂ and H from ½H₂ at rest, and has Kumagai and Oba's correction for a charge's images. A level (q/q′) is the Fermi level at which those charges tie. Levels are counted from the same method's conduction edge in the perfect cell, with its atoms at rest, so a negative one is in the gap and a positive one in the band. That edge is at Γ, from a 2×2×2 mesh. Electrons that spread over more than a quarter of the atoms are the band's, and give no value. Atoms' shares and charges, lengths and harmonic wavenumbers are r²SCAN's. A free energy adds the ideal gas and three modes for each atom that comes or goes, and no other change in the film's vibrations or edges. To see whether the glass itself had relaxed, each full shell's form was undone, with any missing O put back in the best of up to 25 holes. A form one hop away wasn't, and may include such a gain. It's the end of one of the lowest few hops, and others may end lower. A metal counts as bonded to O and to H within 2.65 and 2.45 Å for In and 2.55 and 2.25 Å for W. A bond to O is broken or made if it passes that by 0.15 Å on both sides. Coordinates are in Å from the O, the vacant site, the H or the middle of two H.", "film's_making": "The film is modelled by 6 cubic and periodic cells of 156 atoms, with no surface and no hydrogen of their own. They're fully oxidised (In at +3, W at +6), so no cation dopes them, and they have no carriers. A learned potential cooled each from a melt, at 30 K/ps from 1,900 to 700 K, at no pressure. Its cations began mixed at random, and cells so small can't show whether they would separate. 1 more of this film's cells was dropped for beginning to crystallise. r²SCAN relaxed the cells to zero pressure, though a cube keeps a shear stress, mostly of 1 to 2 GPa, and aged them: it put a vacancy (neutral, and +2) or a proton at each O, or a hydride beside each metal atom, relaxed, undid that and relaxed again, and kept forms that were over 0.04 eV lower with no O–O or metal–metal bond. A wider search can still find lower ones. A sputtered or ALD film isn't made so, and its structure may differ.", "known_errors": "A random sample of defects was repeated, across some tens of amorphous oxides of In or Sn with various other cations. At the same structures, 34 r²SCAN levels differed in VASP by 0.03 eV, and 70 formation energies by 0.05 (root mean squares; 2 and 4% of the gap). From each method's conduction edge, 136 levels lay on average 0.53 eV higher in r²SCAN than in the RPA with G₀W₀'s edge, and 0.38 higher in HSE06 (20 and 14% of G₀W₀'s gap). DD-PBE0's and HISS's differed from the RPA's by 2 and 4% of it (root mean squares), though their gaps are 19 and 23% wider. None of those was a one-electron level, or that of a hydroxyl's own search. At 16 sites in ten oxides with other cations than In, Ga and Zn, about 50% more starts were added to r²SCAN's search for a hydroxyl at −1. Fourteen kept their energy within 0.05 eV. One came out 0.09 eV higher, and one 0.74 lower, which lowers its level by about a third of r²SCAN's gap. The following tests are of the same methods in amorphous In–Ga–Zn oxides. At 34 sites r²SCAN's search was repeated with twice the effort and another seed. Of their 60 forms, 49 kept their energy within 0.05 eV. Seven came out lower, by up to 0.4 eV (about 30% of r²SCAN's gap), and four higher, by up to 0.75. Forms in five compositions were relaxed again in cells eight times as large, in r²SCAN at the lower cutoff and with no new search. Some bare vacancies then gave their electrons to the band, and fell by 0.4 to 1.5 eV (30% of r²SCAN's gap or more), so the small cell can hold forms that a film wouldn't. They were all three neutral ones whose filled level lay within 0.3 eV of the conduction edge, three of 13 from there to 0.7, and seven of nine at +1 within 0.6, but none of 13 deeper forms. With electrons kept at the defect, 39 levels moved by 0.05 eV (root mean square; 4% of that gap), and 81 formation energies by 0.06, but 20 others, in which more than five atoms move over 0.5 Å, by 0.18 (15%). Those tests were made before the hydroxyl was searched at −1. With about twice the starts its energy stayed within 0.05 eV at 17 of 24 sites, fell at six, by up to 0.3 eV (about 25% of r²SCAN's gap), and rose at one, by 0.4. A site then also starts from the whole cell's other minima, which lowered about one in eight, by a median of 0.3 eV and up to 1.2. Others may be missed by as much. In cells eight times as large, 20 forms with two electrons trapped beside one H were relaxed again too. Five of the nine whose filled level lay over r²SCAN's conduction edge or within 0.3 eV of it gave them to the band, but none of 11 deeper ones. With their electrons kept, their levels moved by 0.05 eV (root mean square; 3% of r²SCAN's gap). With the hydroxyl, 13 r²SCAN levels differed in VASP by 0.02 eV (2% of the gap), and 11 lay on average 0.57 eV over the RPA's, HSE06's 0.36 over, DD-PBE0's 0.04 under and HISS's 0.06 over (19, 12, 1 and 2% of G₀W₀'s gap). The correction for images puts its whole charge at the H, which by a model of two point charges lowers its level by about 0.02 eV.", "lab_check": "Nothing that this method gives for defects in this film has been checked against measurements. Against six measured amorphous oxides with Sn or Mg, HSE06's gaps were on average 31% too narrow, and HISS's and DD-PBE0's 12 and 15% off (root mean squares). What follows is of the same method in oxides of In, Ga and Zn alone. We found no measured thermodynamic level or formation energy of this defect in an amorphous film, so those and their trends with composition are unchecked. r²SCAN and HSE06 make H a shallow donor in crystalline ZnO, In₂O₃ and β-Ga₂O₃, as H or muonium is observed to be, while DD-PBE0 and HISS put its (+1/−1) level 0.3 eV under β-Ga₂O₃'s conduction edge. In dense amorphous InGaZnO₄ each method makes the lowest H⁺ stabler than the lowest H⁻ up to the conduction edge, in all eight cells, and in HSE06 no neutral atom was stable at any of 58 sites, as measured carriers and muons imply. A hydroxyl beside two trapped electrons, which was searched after that check, is stabler than the cell's lowest H⁺ at the edge in one of them in DD-PBE0 and HISS, and in none in r²SCAN or HSE06. With no bar set, H⁻'s filled level there (at the 50 or so sites where it stood out from the valence band) was on average 27% shallower in HSE06 than a measured state that grows with H but may be OH's, and 3 to 6% deeper in HISS and DD-PBE0. Five of hydrogen's harmonic wavenumbers in crystalline ZnO and In₂O₃ were 5.3% from measured ones in r²SCAN (root mean square, with the stretches' anharmonicity taken out), which just misses our bar of 5%. HSE06's gap of amorphous InGaZnO₄ is 21% under measured ones, and DD-PBE0's and HISS's are 8 to 9% over.", "cell": {"atoms": "In56 W4 O96", "side_Å": 12.8, "film's_density_g/cm³": 7.04}, "site": "cell 3, site 133, an O that was chosen at random, apart from its cell's others", "cell's_gap_eV": {"r²SCAN": 1.26, "HSE06": 2.24, "DD-PBE0": 2.84, "HISS": 3.19, "HSE06, relaxed": 2.32}, "calculated_static_permittivity_in_the_correction": 18.3, "charges": [{"charge": "+1", "starting_structures": "60, of which 6 went to another place or bonding", "hydrogen_is": "a hydroxyl", "hydrogen": [{"nearest_O_Å": 0.988, "next_O_Å": 1.8, "between_those_O_Å": 2.7, "nearest_O's_metals": "In at 2.19 Å (5 O), In at 2.23 Å (6 O), In at 2.26 Å (6 O)", "Bader_charge_e": 0.61}], "from_the_chosen_site_Å": 3.2, "film's_change": {"furthest_move": "O by 1.47 Å", "move_over_0.5_Å": "7 O and 1 In", "bonds_broken": "8 In–O", "bonds_made": "11 In–O"}, "atoms_within_3.5_Å_xyz": "H 0.00 0.00 0.00; O -0.78 -0.61 0.02; O 1.32 0.79 -0.94; In -1.87 0.56 -1.58; In -0.04 -2.25 -1.24; O -1.26 2.33 -0.71; In 2.64 -0.67 -0.29; O -0.68 -0.75 -2.63; In -1.85 -0.87 1.95; O -0.83 0.80 2.69; O 2.26 -0.61 1.81; O 0.79 2.48 1.45; In 0.97 2.87 -0.57; O -0.24 -2.32 2.21; O 1.83 -2.67 -0.28; In -1.71 2.39 1.40; In 1.34 0.95 2.87; O -3.03 0.76 1.17; In 1.44 0.51 -3.04", "H's_wavenumbers_cm⁻¹": [3295, 1070, 849], "formation_energy_eV": {"r²SCAN": -1.2, "HSE06": -0.96, "DD-PBE0": -0.69, "HISS": -0.58, "HSE06, relaxed": -0.9}, "of_which_the_images'_correction_in_r²SCAN_eV": 0.03}, {"charge": "0", "searched_without": "any start from the hydroxyl beside trapped electrons, which with one electron may be a form too, and the lowest", "starting_structures": "2, of which 2 gave electrons to the conduction band", "no_form": "r²SCAN found none here, and the hybrids weren't tried."}, {"charge": "−1", "searched_as": "H⁻ on metal", "starting_structures": "45, of which 5 went to another place or bonding and 17 gave electrons to the conduction band", "hydrogen_is": "H on metal", "hydrogen": [{"nearest_O_Å": 2.453, "its_metals": "In at 1.72 Å (5 O), In at 1.86 Å (6 O)", "Bader_charge_e": -0.4}], "from_the_chosen_site_Å": 2.48, "film's_change": {"furthest_move": "O by 1.13 Å", "move_over_0.5_Å": "3 O", "bonds_broken": "6 In–O", "bonds_made": "6 In–O"}, "atoms_within_3.5_Å_xyz": "H 0.00 0.00 0.00; In -0.08 -1.10 1.32; In -0.53 0.79 -1.59; O 0.06 -1.22 -2.13; O -0.15 2.48 -0.20; O 2.09 -0.44 1.35; O -1.38 0.95 2.00; O -2.64 0.39 -0.94; O 1.82 1.30 -1.75; O -2.16 -1.97 0.86; O 0.38 -3.03 0.45; In 3.11 -0.01 -0.65", "H's_wavenumbers_cm⁻¹": [2063, 646, 570], "highest_filled_Kohn–Sham_level_with_over_8%_on_H,_where_near_or_over_the_valence_edge_eV": {"r²SCAN": -1.05, "HSE06": -1.85, "DD-PBE0": -2.45, "HISS": -2.62, "HSE06, relaxed": -2.02}, "formation_energy_eV": {"r²SCAN": 1.13, "HSE06": 0.97, "DD-PBE0": 0.69, "HISS": 0.47, "HSE06, relaxed": 0.91}, "of_which_the_images'_correction_in_r²SCAN_eV": 0.09, "to_add_for_a_free_energy_eV": {"for its H, against 0.05 bar of H₂": {"100 °C": 0.32}}}, {"charge": "−1", "searched_as": "a hydroxyl beside two trapped electrons", "starting_structures": "93, of which 69 gave electrons to the conduction band, 3 went to another place or bonding and 2 trapped their charge elsewhere in the film", "hydrogen_is": "a hydroxyl", "hydrogen": [{"nearest_O_Å": 1.011, "next_O_Å": 1.63, "between_those_O_Å": 2.64, "nearest_O's_metals": "In at 2.12 Å (5 O), In at 2.21 Å (5 O), In at 2.34 Å (7 O)", "Bader_charge_e": 0.62}], "trapped_electrons": {"of_the_highest_filled_level": "In with 5 O has 19% (and gains 0.51 e), In with 5 O has 16% (and gains 0.49 e)", "closest_of_those_metals": "In–In at 2.90 Å, against 3.53 in the perfect film"}, "from_the_chosen_site_Å": 2.54, "film's_change": {"furthest_move": "O by 1.03 Å", "move_over_0.5_Å": "2 O", "bonds_broken": "2 In–O", "bonds_made": "4 In–O"}, "atoms_within_3.5_Å_xyz": "H 0.00 0.00 0.00; O 0.93 -0.06 0.40; O -1.40 0.01 -0.84; O -0.89 -1.73 1.36; In 2.07 0.12 -1.37; O -1.25 1.37 1.82; In 0.97 1.53 1.93; In -2.45 -0.23 1.00; In -0.69 -1.49 -2.15; O 1.30 -2.01 -1.35; O 0.79 1.59 -2.13; In 1.32 -2.33 0.81; O 0.29 3.13 0.52; In -2.09 1.38 -2.35", "H's_wavenumbers_cm⁻¹": [2822, 1236, 1046], "trapped_electrons'_Kohn–Sham_level_eV": {"r²SCAN": -0.07, "HSE06": -0.5, "DD-PBE0": -1.08, "HISS": -0.92, "HSE06, relaxed": -0.69}, "formation_energy_eV": {"r²SCAN": 0.99, "HSE06": 0.88, "DD-PBE0": 0.6, "HISS": 0.7, "HSE06, relaxed": 0.85}, "of_which_the_images'_correction_in_r²SCAN_eV": 0.06, "relaxed_at_+1,_in_r²SCAN_at_the_lower_cutoff": {"over_the_form_given_at_+1_eV": 0.47, "film's_furthest_atom_from_its_first_place_Å": 1.28}}], "level_(+1/−1)_from_the_conduction_edge_eV": {"r²SCAN": 1.1, "HSE06": 0.92, "DD-PBE0": 0.65, "HISS": 0.52, "HSE06, relaxed": 0.87}, "that_level_with_each_form_at_−1_eV": {"searched as H⁻ on metal": {"r²SCAN": 1.17, "HSE06": 0.96, "DD-PBE0": 0.69, "HISS": 0.52, "HSE06, relaxed": 0.9}, "searched as a hydroxyl beside two trapped electrons": {"r²SCAN": 1.1, "HSE06": 0.92, "DD-PBE0": 0.65, "HISS": 0.64, "HSE06, relaxed": 0.87}}, "stable_charge_at_the_conduction_edge,_before_any_hop": {"r²SCAN": "+1", "HSE06": "+1", "DD-PBE0": "+1", "HISS": "+1", "HSE06, relaxed": "+1"}, "those_methods_agree_on_it": true, "notes": ["In the second form at −1, in r²SCAN, the highest filled level lies over the conduction edge or within 0.3 eV of it, so in a larger cell the band may take its electrons."], "note_on_the_runs": "A run of rough relaxations has up to four, with the time of all and the steps of the longest.", "run_times": ["rough r²SCAN relaxations of a search, in our DFT code, 61 runs (156 to 157 atoms): 58 to 4,259 s each on 4 vCPUs (AMD EPYC, Intel Xeon).", "relaxations with a learned potential, and not DFT, 2 runs (157 atoms): 8 s each on one shared H100.", "r²SCAN relaxation and single point, in our DFT code, 7 runs (156 to 157 atoms): 204 to 582 s each on 8 vCPUs (AMD EPYC, Intel Xeon).", "single points in HSE06, DD-PBE0, HISS, with the search for lower states, in our DFT code, 4 runs (156 to 157 atoms): 49 to 61 s each on one H100.", "HSE06 relaxation and single point, in our DFT code, 4 runs (156 to 157 atoms): 25 to 30 s each on one H100.", "r²SCAN force constants by finite differences, in our DFT code, 3 runs (157 atoms): 195 to 810 s each on 8 vCPUs (AMD EPYC, Intel Xeon).", "the molecule H₂ in each method, in our DFT code (2 atoms): 312 s on 8 vCPUs (Intel Xeon).", "single points in r²SCAN, HSE06, DD-PBE0, HISS, with the search for lower states, in our DFT code (156 atoms): 138 s on one H100.", "single points in HSE06, with the search for lower states, in our DFT code (156 atoms): 37 s on one H100."]}